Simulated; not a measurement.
{"material": "amorphous Hf₀.₆Si₀.₄O₂ on GaP", "family": "amorphous insulators on silicon, germanium and other cubic channels", "design": {"channel": "GaP", "host": "Hf", "guest": "Si", "share": 0.4, "nitrogen": 0}, "what": "one periodic stack of amorphous Hf₀.₆Si₀.₄O₂ and GaP(001), with two interfaces", "formula": "Ga48Hf24O92P40Si16", "method": "A stack is periodic, with two abrupt interfaces on GaP(001), and has no native oxide, interlayer, hydrogen or fixed charge. Both of the channel's faces end in Ga. The insulator has just enough extra anions to take the electrons of the faces' cut bonds. The insulator was melted and quenched between the faces by the learned potential PET-MAD, with every mass set to 25 u, under restraints that keep the channel whole, its back bonds free of anions, the anions apart and the film unpolarised. Then r²SCAN relaxed it for up to about eight steps at one k-point, with the channel's inner planes held, and lined up the two sides by the potentials at their atoms. The insulator's edges are medians over 6 cells of the glass alone, which PET-MAD quenched and r²SCAN relaxed. They are from PBE0 with 1/ε∞ of exact exchange, in one snapshot of PET-MAD's zero-point and 300 K vibrations. The channel's edges are HSE06's at r²SCAN's lattice, with the valence edge raised as spin–orbit coupling raises r²SCAN's. The code is our DFT code, but for the channel's lattice and spin–orbit shift and the glass's ε∞, which are VASP's.", "check_against_measurements": {"summary": "This method failed its check, against internal photoemission from one group on 12 channels and photoemission from seven groups on silicon. Between channels, a change in the insulator's conduction edge over the channel's valence edge was 0.68 eV off (root mean square), where 0.5 was allowed and predicting no change gives 0.70. A change of insulator was 0.69 eV off for electrons, against 0.64, and 0.87 for holes, against 0.92. Without silica, both were about twice as far off as predicting no change. Against internal photoemission, the conduction edges of insulators other than silica lay 0.5 eV too low on silicon, on average, and 0.5 eV too high on germanium. Barriers for holes were 0.7 eV too high on average, and Al₂O₃'s and HfO₂'s on silicon 0.9 to 2.3 eV too high. Nine of the alloy channels weren't compared, SiGe among them. The channel's gap, which the barrier for electrons subtracts, is unchecked, as are the density, the permittivity and the bonds.", "properties": {}}, "caveats": ["The potential feels no long-range field, and it sets where the ions near the interface end up, and so the interface's dipole. Melting eight pairs again in r²SCAN moved their mean barriers by up to 0.7 eV, and the standard errors leave that out.", "A stack has a gap if r²SCAN gives it over 0.3 eV at its one k-point. The others are averaged in, and the mean is unsound if they are the majority.", "By our own rule, a cell is partly crystallised if its cations' strongest Bragg peak is over half a perfect crystal's. Glassy ones have 0.15 to 0.4 of it, and some lie between.", "The hybrid's gaps of these glasses can miss those of real films by about 2 eV either way. Silica's is 9.9 eV against a measured 8.9 (Afanas'ev and Stesmans, 2000)."], "this_stack": {"electron_barrier_ev": 2.118, "hole_barrier_ev": 3.022, "r2scan_gap_at_one_k_point_ev": 2.141}, "mean_of_all_stacks": {"electron_barrier_ev": 2.236, "hole_barrier_ev": 2.903, "percent_with_a_gap": 100.0}, "partly_crystallised": false, "strongest_bragg_peak_of_the_cations": 0.28, "mean_atom_of_the_channel_faces": {"bonds_to_insulator_anions": 2.0, "bonds_to_insulator_cations": 0.0, "bonds_along_the_face": 0.0, "share_with_under_four_bonds": 0.125}, "largest_force_left_ev_angstrom": 0.069, "quench_ps": 13.8, "structure_from_learned_potential": {"lattice_angstrom": [[10.9, 0.0, 0.0], [0.0, 10.9, 0.0], [0.0, 0.0, 31.806]], "sites_fractional": [["Ga", 0.0219, 0.007, 0.4324], ["Ga", 0.2427, 0.209, 0.4303], ["Ga", 0.0061, 0.4544, 0.4373], ["Ga", 0.2727, 0.7679, 0.4217], ["Ga", 0.4956, 0.9896, 0.425], ["Ga", 0.7855, 0.2783, 0.4193], ["Ga", 0.5341, 0.5274, 0.436], ["Ga", 0.7452, 0.7296, 0.4219], ["P", 0.1359, 0.3603, 0.3886], ["P", 0.374, 0.1156, 0.383], ["P", 0.1231, 0.8747, 0.3854], ["P", 0.3835, 0.6175, 0.3877], ["P", 0.6213, 0.3768, 0.389], ["P", 0.8793, 0.1136, 0.3877], ["P", 0.6259, 0.8705, 0.3835], ["P", 0.891, 0.6063, 0.3888], ["Ga", 0.0024, 0.2477, 0.3437], ["Ga", 0.2467, 0.9974, 0.341], ["Ga", 0.9959, 0.743, 0.3441], ["Ga", 0.2505, 0.4974, 0.3447], ["Ga", 0.4987, 0.2504, 0.3437], ["Ga", 0.7484, 0.9974, 0.3427], ["Ga", 0.4988, 0.7482, 0.3424], ["Ga", 0.7532, 0.4999, 0.3441], ["P", 0.125, 0.125, 0.2999], ["P", 0.375, 0.375, 0.2999], ["P", 0.125, 0.625, 0.2999], ["P", 0.375, 0.875, 0.2999], ["P", 0.625, 0.125, 0.2999], ["P", 0.875, 0.375, 0.2999], ["P", 0.625, 0.625, 0.2999], ["P", 0.875, 0.875, 0.2999], ["Ga", 0.0, 0.0, 0.257], ["Ga", 0.25, 0.25, 0.257], ["Ga", 0.0, 0.5, 0.257], ["Ga", 0.25, 0.75, 0.257], ["Ga", 0.5, 0.0, 0.257], ["Ga", 0.75, 0.25, 0.257], ["Ga", 0.5, 0.5, 0.257], ["Ga", 0.75, 0.75, 0.257], ["P", 0.125, 0.375, 0.2142], ["P", 0.375, 0.125, 0.2142], ["P", 0.125, 0.875, 0.2142], ["P", 0.375, 0.625, 0.2142], ["P", 0.625, 0.375, 0.2142], ["P", 0.875, 0.125, 0.2142], ["P", 0.625, 0.875, 0.2142], ["P", 0.875, 0.625, 0.2142], ["Ga", 0.0, 0.25, 0.1714], ["Ga", 0.25, 0.0, 0.1714], ["Ga", 0.0, 0.75, 0.1714], ["Ga", 0.25, 0.5, 0.1714], ["Ga", 0.5, 0.25, 0.1714], ["Ga", 0.75, 0.0, 0.1714], ["Ga", 0.5, 0.75, 0.1714], ["Ga", 0.75, 0.5, 0.1714], ["P", 0.125, 0.125, 0.1285], ["P", 0.375, 0.375, 0.1285], ["P", 0.125, 0.625, 0.1285], ["P", 0.375, 0.875, 0.1285], ["P", 0.625, 0.125, 0.1285], ["P", 0.875, 0.375, 0.1285], ["P", 0.625, 0.625, 0.1285], ["P", 0.875, 0.875, 0.1285], ["Ga", 0.0036, 0.9959, 0.0865], ["Ga", 0.259, 0.2431, 0.0858], ["Ga", 0.9991, 0.5001, 0.0869], ["Ga", 0.2574, 0.749, 0.0855], ["Ga", 0.5007, 0.9984, 0.0843], ["Ga", 0.7458, 0.2547, 0.085], ["Ga", 0.504, 0.4953, 0.0839], ["Ga", 0.7521, 0.7514, 0.0847], ["P", 0.1326, 0.3729, 0.0458], ["P", 0.3803, 0.1243, 0.0399], ["P", 0.1387, 0.8822, 0.0433], ["P", 0.3926, 0.6317, 0.0408], ["P", 0.6259, 0.3759, 0.0386], ["P", 0.8752, 0.122, 0.0463], ["P", 0.6287, 0.8764, 0.041], ["P", 0.8776, 0.6233, 0.0434], ["Ga", 0.988, 0.2611, 0.0088], ["Ga", 0.2778, 0.9839, 0.9956], ["Ga", 0.0282, 0.7331, 0.0092], ["Ga", 0.2336, 0.5287, 0.012], ["Ga", 0.5155, 0.2361, 0.9948], ["Ga", 0.7284, 0.0303, 0.0029], ["Ga", 0.5213, 0.7548, 0.9907], ["Ga", 0.7537, 0.5062, 0.9956], ["O", 0.2052, 0.8945, 0.6437], ["O", 0.9073, 0.2426, 0.7782], ["O", 0.8284, 0.8037, 0.9022], ["Si", 0.4603, 0.5541, 0.6178], ["O", 0.1345, 0.3109, 0.7975], ["Si", 0.9077, 0.8998, 0.933], ["O", 0.9604, 0.7227, 0.512], ["O", 0.1928, 0.0934, 0.8507], ["O", 0.7803, 0.9643, 0.6063], ["O", 0.3546, 0.8905, 0.8535], ["Si", 0.0334, 0.9861, 0.7559], ["O", 0.8399, 0.8406, 0.4501], ["O", 0.7895, 0.0064, 0.8534], ["O", 0.667, 0.0758, 0.7549], ["O", 0.6624, 0.6091, 0.8599], ["O", 0.3855, 0.4278, 0.6267], ["O", 0.1191, 0.1255, 0.46], ["Si", 0.3796, 0.335, 0.907], ["O", 0.1026, 0.5868, 0.5824], ["Si", 0.7664, 0.021, 0.5581], ["Si", 0.4492, 0.569, 0.5275], ["O", 0.0613, 0.8752, 0.7182], ["Hf", 0.1247, 0.1382, 0.9058], ["Hf", 0.1393, 0.2172, 0.6728], ["O", 0.1063, 0.6431, 0.6632], ["O", 0.9926, 0.988, 0.9039], ["O", 0.6271, 0.1286, 0.9716], ["O", 0.1133, 0.4828, 0.4841], ["Hf", 0.2, 0.7221, 0.6143], ["Hf", 0.9006, 0.3584, 0.9256], ["O", 0.8763, 0.1172, 0.5474], ["O", 0.9981, 0.9558, 0.4896], ["O", 0.7981, 0.9861, 0.9507], ["O", 0.9936, 0.8475, 0.6153], ["O", 0.7572, 0.2588, 0.9102], ["Si", 0.8912, 0.5995, 0.793], ["O", 0.0654, 0.7702, 0.8721], ["O", 0.5506, 0.7811, 0.9279], ["O", 0.8336, 0.837, 0.6741], ["O", 0.4748, 0.4776, 0.4881], ["O", 0.4292, 0.6245, 0.8337], ["Hf", 0.1184, 0.6394, 0.5199], ["O", 0.1137, 0.0219, 0.5752], ["O", 0.79, 0.5177, 0.9356], ["O", 0.464, 0.7147, 0.52], ["O", 0.5242, 0.027, 0.9], ["O", 0.4622, 0.2665, 0.8711], ["Si", 0.8928, 0.8467, 0.4967], ["Hf", 0.3089, 0.0134, 0.815], ["O", 0.2105, 0.7838, 0.5538], ["O", 0.3096, 0.7021, 0.9079], ["Si", 0.5294, 0.261, 0.826], ["O", 0.883, 0.3548, 0.4554], ["O", 0.878, 0.3759, 0.9891], ["Si", 0.3527, 0.5939, 0.8741], ["O", 0.4236, 0.9319, 0.7637], ["O", 0.5679, 0.5888, 0.6486], ["O", 0.6583, 0.1867, 0.8335], ["Hf", 0.0075, 0.4907, 0.6263], ["O", 0.0757, 0.3362, 0.7172], ["O", 0.3629, 0.6648, 0.6168], ["Si", 0.8406, 0.8352, 0.6213], ["Hf", 0.5896, 0.5722, 0.8045], ["O", 0.2119, 0.5493, 0.8626], ["Hf", 0.0937, 0.4037, 0.8499], ["O", 0.9746, 0.6285, 0.751], ["O", 0.9997, 0.266, 0.8768], ["O", 0.3359, 0.2521, 0.4774], ["O", 0.3875, 0.8642, 0.9783], ["O", 0.045, 0.0693, 0.6548], ["O", 0.301, 0.539, 0.5358], ["Hf", 0.3405, 0.8389, 0.5113], ["O", 0.8718, 0.7388, 0.8118], ["O", 0.7813, 0.7134, 0.605], ["O", 0.5276, 0.2269, 0.6217], ["Hf", 0.485, 0.1384, 0.5206], ["Si", 0.3937, 0.2848, 0.6121], ["Hf", 0.931, 0.8671, 0.8478], ["Si", 0.4912, 0.8179, 0.7364], ["O", 0.1378, 0.6262, 0.9787], ["O", 0.1183, 0.2735, 0.5376], ["O", 0.9696, 0.509, 0.8227], ["O", 0.028, 0.2227, 0.9547], ["O", 0.3759, 0.0055, 0.5317], ["O", 0.3832, 0.2781, 0.5593], ["O", 0.027, 0.494, 0.9077], ["Hf", 0.2545, 0.9136, 0.7125], ["O", 0.3711, 0.778, 0.7084], ["O", 0.2158, 0.7329, 0.4757], ["O", 0.64, 0.6334, 0.9784], ["O", 0.3781, 0.8829, 0.4492], ["O", 0.7106, 0.1327, 0.6675], ["O", 0.9797, 0.9954, 0.8049], ["Hf", 0.1229, 0.6507, 0.9114], ["O", 0.5484, 0.092, 0.4662], ["O", 0.6982, 0.373, 0.6526], ["O", 0.5438, 0.3912, 0.8036], ["O", 0.6437, 0.6381, 0.4526], ["Hf", 0.972, 0.7105, 0.6988], ["O", 0.4173, 0.2967, 0.9538], ["Si", 0.6217, 0.2523, 0.6613], ["O", 0.4083, 0.4819, 0.9026], ["Hf", 0.4869, 0.1086, 0.7371], ["O", 0.7586, 0.5479, 0.7806], ["O", 0.8805, 0.5706, 0.6691], ["O", 0.8814, 0.0045, 0.741], ["Hf", 0.0457, 0.1124, 0.5277], ["O", 0.2351, 0.3039, 0.8972], ["O", 0.9899, 0.8052, 0.9591], ["Hf", 0.6898, 0.0965, 0.9007], ["Si", 0.0468, 0.2634, 0.7604], ["O", 0.6347, 0.0833, 0.5506], ["O", 0.0846, 0.1239, 0.74], ["O", 0.4391, 0.1643, 0.7962], ["Hf", 0.8031, 0.1061, 0.7975], ["O", 0.2508, 0.0249, 0.939], ["O", 0.1848, 0.944, 0.7729], ["O", 0.323, 0.0789, 0.707], ["O", 0.5231, 0.5343, 0.5705], ["Hf", 0.7377, 0.5415, 0.6305], ["Hf", 0.2559, 0.3639, 0.5173], ["Hf", 0.698, 0.6683, 0.9149], ["O", 0.7924, 0.8981, 0.5297], ["O", 0.5769, 0.9087, 0.7061], ["Hf", 0.4075, 0.8954, 0.913], ["O", 0.534, 0.25, 0.7034], ["Hf", 0.7422, 0.9894, 0.7007], ["Si", 0.0874, 0.9688, 0.6215], ["O", 0.0646, 0.3267, 0.6328], ["O", 0.5578, 0.7124, 0.7616], ["O", 0.8643, 0.4716, 0.5925], ["O", 0.2863, 0.2148, 0.636]]}, "structure_after_r2scan": {"lattice_angstrom": [[10.9, 0.0, 0.0], [0.0, 10.9, 0.0], [0.0, 0.0, 31.806]], "sites_fractional": [["Ga", 0.0207, 0.0139, 0.4309], ["Ga", 0.2421, 0.2159, 0.4291], ["Ga", 0.0012, 0.462, 0.4358], ["Ga", 0.2712, 0.7745, 0.421], ["Ga", 0.4945, 0.9941, 0.4243], ["Ga", 0.7825, 0.2808, 0.4202], ["Ga", 0.5309, 0.5333, 0.4363], ["Ga", 0.7428, 0.7325, 0.4213], ["P", 0.1339, 0.3651, 0.3881], ["P", 0.3727, 0.1191, 0.3823], ["P", 0.1216, 0.8791, 0.3845], ["P", 0.3811, 0.6209, 0.388], ["P", 0.6192, 0.3797, 0.3895], ["P", 0.877, 0.1181, 0.3871], ["P", 0.6236, 0.8725, 0.3832], ["P", 0.8894, 0.6093, 0.3885], ["Ga", 0.0021, 0.2491, 0.3435], ["Ga", 0.2474, 0.9987, 0.3405], ["Ga", 0.9967, 0.7447, 0.3437], ["Ga", 0.2508, 0.4985, 0.3443], ["Ga", 0.4998, 0.2516, 0.3434], ["Ga", 0.7487, 0.9981, 0.3425], ["Ga", 0.4979, 0.7484, 0.3422], ["Ga", 0.7525, 0.4997, 0.3442], ["P", 0.125, 0.125, 0.2999], ["P", 0.375, 0.375, 0.2999], ["P", 0.125, 0.625, 0.2999], ["P", 0.375, 0.875, 0.2999], ["P", 0.625, 0.125, 0.2999], ["P", 0.875, 0.375, 0.2999], ["P", 0.625, 0.625, 0.2999], ["P", 0.875, 0.875, 0.2999], ["Ga", 0.0, 0.0, 0.257], ["Ga", 0.25, 0.25, 0.257], ["Ga", 0.0, 0.5, 0.257], ["Ga", 0.25, 0.75, 0.257], ["Ga", 0.5, 0.0, 0.257], ["Ga", 0.75, 0.25, 0.257], ["Ga", 0.5, 0.5, 0.257], ["Ga", 0.75, 0.75, 0.257], ["P", 0.125, 0.375, 0.2142], ["P", 0.375, 0.125, 0.2142], ["P", 0.125, 0.875, 0.2142], ["P", 0.375, 0.625, 0.2142], ["P", 0.625, 0.375, 0.2142], ["P", 0.875, 0.125, 0.2142], ["P", 0.625, 0.875, 0.2142], ["P", 0.875, 0.625, 0.2142], ["Ga", 0.0, 0.25, 0.1714], ["Ga", 0.25, 0.0, 0.1714], ["Ga", 0.0, 0.75, 0.1714], ["Ga", 0.25, 0.5, 0.1714], ["Ga", 0.5, 0.25, 0.1714], ["Ga", 0.75, 0.0, 0.1714], ["Ga", 0.5, 0.75, 0.1714], ["Ga", 0.75, 0.5, 0.1714], ["P", 0.125, 0.125, 0.1285], ["P", 0.375, 0.375, 0.1285], ["P", 0.125, 0.625, 0.1285], ["P", 0.375, 0.875, 0.1285], ["P", 0.625, 0.125, 0.1285], ["P", 0.875, 0.375, 0.1285], ["P", 0.625, 0.625, 0.1285], ["P", 0.875, 0.875, 0.1285], ["Ga", 0.999, 0.9991, 0.0859], ["Ga", 0.2532, 0.2483, 0.0856], ["Ga", 0.9957, 0.5026, 0.0869], ["Ga", 0.2539, 0.7516, 0.086], ["Ga", 0.4972, 0.0011, 0.0842], ["Ga", 0.7428, 0.2563, 0.0847], ["Ga", 0.4987, 0.499, 0.084], ["Ga", 0.7482, 0.7549, 0.0843], ["P", 0.1256, 0.3775, 0.0443], ["P", 0.3712, 0.1256, 0.0404], ["P", 0.1348, 0.8822, 0.0442], ["P", 0.3829, 0.6341, 0.0404], ["P", 0.6187, 0.3787, 0.0391], ["P", 0.8667, 0.1219, 0.0448], ["P", 0.6228, 0.8801, 0.0399], ["P", 0.8702, 0.6222, 0.0436], ["Ga", 0.9784, 0.2645, 0.0084], ["Ga", 0.2687, 0.984, 0.9959], ["Ga", 0.0124, 0.7431, 0.0099], ["Ga", 0.2184, 0.5397, 0.0103], ["Ga", 0.4978, 0.2455, 0.9961], ["Ga", 0.7113, 0.0409, 0.0006], ["Ga", 0.5112, 0.7564, 0.9908], ["Ga", 0.745, 0.5074, 0.995], ["O", 0.1902, 0.9075, 0.6419], ["O", 0.8917, 0.2353, 0.7788], ["O", 0.8175, 0.8045, 0.907], ["Si", 0.446, 0.5658, 0.6183], ["O", 0.1231, 0.2959, 0.7973], ["Si", 0.8813, 0.9138, 0.9365], ["O", 0.9499, 0.7372, 0.5109], ["O", 0.1764, 0.0832, 0.851], ["O", 0.7675, 0.9759, 0.6014], ["O", 0.3431, 0.8862, 0.8519], ["Si", 0.0156, 0.9803, 0.7559], ["O", 0.8392, 0.8486, 0.4464], ["O", 0.7728, 0.0055, 0.8538], ["O", 0.6462, 0.0799, 0.7529], ["O", 0.6421, 0.6151, 0.86], ["O", 0.3768, 0.4365, 0.6267], ["O", 0.1193, 0.1316, 0.4587], ["Si", 0.3673, 0.3337, 0.9071], ["O", 0.0863, 0.6013, 0.58], ["Si", 0.7564, 0.0369, 0.5538], ["Si", 0.4395, 0.5829, 0.5277], ["O", 0.046, 0.8782, 0.7163], ["Hf", 0.1109, 0.1348, 0.9062], ["Hf", 0.1272, 0.2279, 0.6711], ["O", 0.0852, 0.6557, 0.6607], ["O", 0.9769, 0.9879, 0.9065], ["O", 0.6064, 0.1408, 0.9712], ["O", 0.1092, 0.4975, 0.4819], ["Hf", 0.1835, 0.7345, 0.6125], ["Hf", 0.8874, 0.3572, 0.9246], ["O", 0.8702, 0.1298, 0.5443], ["O", 0.9908, 0.9682, 0.4881], ["O", 0.768, 0.0059, 0.9455], ["O", 0.9812, 0.8639, 0.6107], ["O", 0.7414, 0.2656, 0.9082], ["Si", 0.8784, 0.5988, 0.7933], ["O", 0.0507, 0.7723, 0.8792], ["O", 0.5382, 0.7816, 0.928], ["O", 0.8219, 0.8498, 0.6703], ["O", 0.4648, 0.4898, 0.4886], ["O", 0.4116, 0.627, 0.8304], ["Hf", 0.1078, 0.6537, 0.5179], ["O", 0.1081, 0.0379, 0.5727], ["O", 0.7808, 0.5201, 0.9348], ["O", 0.4559, 0.728, 0.5199], ["O", 0.5049, 0.0245, 0.8997], ["O", 0.4601, 0.2612, 0.8746], ["Si", 0.8841, 0.8605, 0.4939], ["Hf", 0.2941, 0.0098, 0.8148], ["O", 0.2013, 0.7959, 0.5525], ["O", 0.3003, 0.6961, 0.906], ["Si", 0.5141, 0.2629, 0.827], ["O", 0.8846, 0.3564, 0.4549], ["O", 0.8662, 0.3758, 0.9883], ["Si", 0.3409, 0.5903, 0.8713], ["O", 0.4121, 0.9415, 0.7604], ["O", 0.5537, 0.6042, 0.6489], ["O", 0.6423, 0.1857, 0.8316], ["Hf", 0.9904, 0.505, 0.6235], ["O", 0.0606, 0.3331, 0.7184], ["O", 0.3441, 0.6721, 0.6172], ["Si", 0.8285, 0.8485, 0.6174], ["Hf", 0.5742, 0.5758, 0.8041], ["O", 0.2009, 0.5431, 0.8597], ["Hf", 0.0825, 0.3953, 0.8481], ["O", 0.9487, 0.6425, 0.7499], ["O", 0.987, 0.2612, 0.8761], ["O", 0.3354, 0.2642, 0.4757], ["O", 0.3762, 0.8639, 0.9781], ["O", 0.0304, 0.0838, 0.6515], ["O", 0.2915, 0.5527, 0.5358], ["Hf", 0.3321, 0.8519, 0.5104], ["O", 0.8644, 0.7299, 0.8184], ["O", 0.7713, 0.7239, 0.6023], ["O", 0.5135, 0.2331, 0.6204], ["Hf", 0.476, 0.1547, 0.5167], ["Si", 0.3818, 0.2949, 0.6101], ["Hf", 0.9169, 0.8674, 0.8516], ["Si", 0.476, 0.8214, 0.7342], ["O", 0.1191, 0.6381, 0.9759], ["O", 0.1134, 0.2879, 0.5338], ["O", 0.9629, 0.5008, 0.818], ["O", 0.0171, 0.2245, 0.9541], ["O", 0.3697, 0.0201, 0.5282], ["O", 0.3735, 0.2932, 0.5576], ["O", 0.0145, 0.488, 0.9048], ["Hf", 0.2381, 0.9232, 0.7111], ["O", 0.3524, 0.7862, 0.707], ["O", 0.2076, 0.7472, 0.4746], ["O", 0.6286, 0.6329, 0.9784], ["O", 0.3768, 0.8885, 0.4483], ["O", 0.6961, 0.1403, 0.6664], ["O", 0.9638, 0.9855, 0.8051], ["Hf", 0.1163, 0.6393, 0.9093], ["O", 0.5458, 0.1026, 0.4639], ["O", 0.679, 0.3836, 0.6509], ["O", 0.5257, 0.3942, 0.8055], ["O", 0.6447, 0.6393, 0.4531], ["Hf", 0.9503, 0.7185, 0.6966], ["O", 0.3956, 0.3062, 0.9556], ["Si", 0.6069, 0.2599, 0.6599], ["O", 0.3978, 0.4785, 0.899], ["Hf", 0.466, 0.1234, 0.7378], ["O", 0.7442, 0.5492, 0.782], ["O", 0.8601, 0.5789, 0.6665], ["O", 0.8597, 0.9951, 0.7421], ["Hf", 0.0396, 0.1269, 0.5246], ["O", 0.2253, 0.2993, 0.8948], ["O", 0.9321, 0.8554, 0.9781], ["Hf", 0.6657, 0.1061, 0.8986], ["Si", 0.031, 0.2551, 0.7604], ["O", 0.627, 0.1042, 0.5473], ["O", 0.0628, 0.117, 0.7393], ["O", 0.4198, 0.1707, 0.7977], ["Hf", 0.7854, 0.0995, 0.7967], ["O", 0.2372, 0.023, 0.9392], ["O", 0.1702, 0.9413, 0.7722], ["O", 0.3022, 0.0924, 0.7072], ["O", 0.5127, 0.5488, 0.5712], ["Hf", 0.7198, 0.551, 0.6272], ["Hf", 0.2511, 0.3794, 0.514], ["Hf", 0.6849, 0.6692, 0.9153], ["O", 0.778, 0.9156, 0.5241], ["O", 0.568, 0.9012, 0.7031], ["Hf", 0.3928, 0.8914, 0.9125], ["O", 0.5195, 0.2573, 0.7022], ["Hf", 0.7233, 0.9947, 0.6994], ["Si", 0.0756, 0.9836, 0.6184], ["O", 0.0569, 0.346, 0.6332], ["O", 0.5391, 0.7166, 0.7611], ["O", 0.8472, 0.4775, 0.5904], ["O", 0.273, 0.2246, 0.6335]]}, "definitions": "The barrier for holes is the channel's valence edge less the insulator's, and that for electrons is the insulator's conduction edge less the channel's. By our own rule, the glass's valence edge passes over one filled level for every 20 anions, which in oxides usually puts it 0.2 to 0.7 eV under the highest, and with nitrogen can put it further. Its conduction edge passes over up to as many empty levels that are spread over fewer than ten atoms.", "run_times": ["r²SCAN and HSE06 on the channel's crystal in our DFT code (8 atoms): 15 s on 16 vCPUs (AMD EPYC).", "melt, quench and vibrations of the glass with PET-MAD, 6 runs (105 atoms): 1,187 to 1,259 s each on 4 vCPUs (Intel Xeon).", "r²SCAN relaxation of the glass in our DFT code, 6 runs (105 atoms): 178 to 429 s each on 16 vCPUs (AMD EPYC, Intel Xeon).", "levels of the glass in our DFT code, once with HSE06 and twice with dielectric-dependent PBE0, 6 runs (105 atoms): 356 to 573 s each on 16 vCPUs (AMD EPYC, Intel Xeon).", "melt and quench of the insulator on the channel with PET-MAD, 10 runs (220 atoms): 977 to 1,707 s each on 16 vCPUs (AMD EPYC).", "r²SCAN relaxation of the stack in our DFT code, 10 runs (220 atoms): 236 to 488 s each on 16 vCPUs (Intel Xeon)."]}